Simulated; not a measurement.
{"formula": "YScO2Se", "space_group": "P2_1/m", "property": "dielectric response", "method": {"name": "r²SCAN perturbation theory, at 0 K", "program": "dft", "known_error": "In our tests against measurements, in r²SCAN, electronic permittivities over 5, in transition metals' compounds, were typically 16% too high (12 crystals), and static ones under 20 in those compounds were 13% off (10, mostly measured at room temperature)."}, "notes": ["The indices and the reflectance, at normal incidence, hold well below the gap and above the vibrations, and the polarisability is by Clausius and Mossotti's relation. A single permittivity is a mean over directions, and the single index and the reflectance follow from the mean electronic permittivity. The principal indices are listed lowest first, and the birefringence is their spread.", "Tensors have x along a and y in the plane of a and b, and a Born tensor is that of the atom at its site's listed position, with a row for each direction of the field. An element's sites are numbered in the structure's order.", "The listed frequencies are harmonic, at Γ and transverse, with each degenerate set given once. Stability away from Γ wasn't calculated.", "The remaining notes are on the crystal's structure and ground state.", "The gap in r²SCAN is typically 20 to 30% too narrow, by our tests."], "caution": "Some of these results are doubtful; see the notes after them.", "values": {"static_permittivity": 17.2, "electronic_permittivity": 5.28, "ionic_permittivity": 11.9, "refractive_index": 2.3, "principal_refractive_indices": [2.225, 2.281, 2.387], "birefringence": 0.162, "reflectance_below_the_gap": 0.155, "electronic_polarisability_Å3_per_formula_unit": 12.1, "static_permittivity_tensor": [[13.1, 0, -3.6], [0, 18.9, 0], [-3.6, 0, 19.5]], "electronic_permittivity_tensor": [[5.01, 0, -0.2], [0, 5.2, 0], [-0.2, 0, 5.64]], "born_charges_e": [{"site": "Y", "mean": 3.84, "tensor": [[3.76, 0, -0.07], [0, 3.86, 0], [0.01, 0, 3.91]]}, {"site": "Sc", "mean": 3.9, "tensor": [[3.4, 0, -0.23], [0, 3.91, 0], [-0.33, 0, 4.39]]}, {"site": "O1", "mean": -2.61, "tensor": [[-2.48, 0, 0.32], [0, -2.95, 0], [0.38, 0, -2.39]]}, {"site": "O2", "mean": -2.86, "tensor": [[-2.56, 0, -0.08], [0, -2.85, 0], [-0.1, 0, -3.18]]}, {"site": "Se", "mean": -2.27, "tensor": [[-2.12, 0, 0.06], [0, -1.96, 0], [0.03, 0, -2.73]]}], "infrared_active_frequencies_cm-1": [77, 95, 150, 160, 193, 280, 382, 385, 440, 470, 483, 560], "permittivity_that_each_adds": [2.58, 2.94, 0.56, 0.0, 1.12, 0.46, 1.94, 0.41, 0.89, 0.78, 0.04, 0.15], "other_optical_frequencies_cm-1": [80, 112, 133, 159, 171, 203, 204, 278, 326, 331, 392, 480, 522, 558, 567], "highest_polar_longitudinal_frequency_cm-1": 619}, "structure": {"cell": {"a": 6.378, "b": 3.935, "c": 7.322, "beta": 110.66}, "sites": [["Y", "2e", 0.1879, 0.25, 0.4343], ["Sc", "2e", 0.1562, 0.25, 0.9269], ["O", "2e", 0.9691, 0.25, 0.1038], ["O", "2e", 0.9861, 0.25, 0.6333], ["Se", "2e", 0.5328, 0.25, 0.2551]], "relaxed_in": "r²SCAN", "starting_structure": "a calculated one from the Alexandria database"}, "ground_state": {"method": "r²SCAN", "program": "dft", "energy_above_hull_meV_per_atom": 5, "magnetic_order": "none"}, "notes_on_the_results": {"notes": ["The k-mesh may be coarse for the vibrations. It wasn't refined further, since a small error in their forces would change the static permittivity by under 4%.", "Of the 11.9 that the ions add to the mean permittivity, 2.94 comes from the vibration at 95 cm⁻¹ (kinetic energy 48% Se and 36% Sc), 2.58 from that at 77 cm⁻¹ (65% Se and 19% Sc) and 1.94 from that at 382 cm⁻¹ (79% O and 15% Sc). The polar vibrations' mean frequency, weighted by what each adds and taken over inverse squares, is 118 cm⁻¹.", "The lowest optical vibration's kinetic energy is 65% Se and 19% Sc, and the highest one's 99% O.", "The structure's symmetry forbids piezoelectricity."]}, "run_times": {"this_property": ["r²SCAN DFPT Γ-point phonons, permittivity and Born charges with their ground state (10 atoms, 54 k-points, further k-points of its own for the field's response): 26 s on 16 vCPUs (AMD EPYC)."]}}